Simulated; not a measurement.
{"formula": "Ba2O(SO4)", "space_group": "C2/m", "property": "elastic stiffness", "method": {"name": "r²SCAN, from the stresses under strains of about 1% with the atoms relaxed, at 0 K", "program": "dft", "known_error": "In our tests of r²SCAN on semiconductors and insulators without moments, the bulk modulus was typically 6% from the measured one (167 crystals), and the shear modulus 4%, mostly too high (57)."}, "notes": ["The constants are the independent ones, in Voigt's notation, with x along a and y in the plane of a and b.", "The first three moduli are a polycrystal's, as Hill's means of Reuss's and Voigt's bounds, and they give the sound speeds and the Debye temperature. The hydrostatic bulk modulus is a single crystal's, in the limit of zero pressure. The minimum conductivity is Cahill's estimate of what vibrations alone would carry in the same solid fully disordered, at high temperature, and isn't the crystal's.", "An elastically stable crystal can still have unstable vibrations.", "The remaining notes are on the crystal's structure and ground state.", "The gap in r²SCAN is typically 20 to 30% too narrow, by our tests."], "caution": "Some of these results are doubtful; see the notes after them.", "values": {"bulk_modulus_GPa": 35.7, "shear_modulus_GPa": 14.0, "young_modulus_GPa": 37.2, "poisson_ratio": 0.33, "elastically_stable": true, "elastic_constants_GPa": {"C11": 68.9, "C12": 30.3, "C13": 16.6, "C22": 74.9, "C23": 17.9, "C33": 55.8, "C44": 3.7, "C55": 24.3, "C66": 19.3, "C15": 5.8, "C25": 0.7, "C35": -10.5, "C46": 3.2}, "density_g_per_cm3": 4.54, "hydrostatic_bulk_modulus_GPa": 34.8, "bulk_modulus_bounds_GPa": [34.8, 36.6], "shear_modulus_bounds_GPa": [9.6, 18.4], "universal_anisotropy_index": 4.6, "bulk_over_shear_modulus": 2.54, "young_moduli_along_x_y_z_GPa": [52.4, 59.4, 44.3], "linear_compressibilities_along_x_y_z_per_TPa": [7.77, 6.78, 14.2], "longitudinal_sound_speed_km_per_s": 3.46, "transverse_sound_speed_km_per_s": 1.76, "mean_sound_speed_km_per_s": 1.97, "debye_temperature_K": 225, "minimum_lattice_thermal_conductivity_W_per_m_K": 0.57}, "structure": {"cell": {"a": 14.367, "b": 5.845, "c": 7.504, "beta": 116.17}, "sites": [["Ba", "4i", 0.0224, 0, 0.2736], ["Ba", "4i", 0.3473, 0, 0.8906], ["S", "4i", 0.3315, 0, 0.3525], ["O", "4g", 0, 0.2479, 0], ["O", "4i", 0.221, 0, 0.3153], ["O", "4i", 0.3995, 0, 0.5679], ["O", "8j", 0.1489, 0.2918, 0.7412]], "relaxed_in": "r²SCAN", "starting_structure": "a calculated one from the Open Quantum Materials Database"}, "ground_state": {"method": "r²SCAN", "program": "dft", "energy_above_hull_meV_per_atom": 28, "magnetic_order": "none"}, "notes_on_the_results": {"notes": ["The crystal is so anisotropic that its polycrystal's shear modulus, and what follows from that, is only a rough guide."]}, "run_times": {"this_property": ["r²SCAN relaxation in a fixed cell for the elastic constants, 4 runs (16 atoms, 72 k-points): from 8 s (4 steps) to 35 s (6 steps) on 16 vCPUs, summing to 88 s.", "r²SCAN relaxation in a fixed cell for the elastic constants, 5 runs (16 atoms, 72 k-points): from 19 s to 74 s (both of those: 6 steps) on 4 vCPUs, summing to 3.0 min.", "Together these used 36 vCPU-minutes."]}}